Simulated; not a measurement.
{"title": "A matched pair for the selective deposition of Mo: MoCl₅, with EtSH as the inhibitor, on Mo(110) and on SiO₂", "precursor": "MoCl₅ [molybdenum pentachloride]", "inhibitor": "EtSH [ethanethiol]", "co-reactant": "H₂ [hydrogen]", "series": ["Selective deposition: MoCl₅ [molybdenum pentachloride], after each inhibitor, on two surfaces. The first is bare Mo(110), and the second is amorphous SiO₂ with 4.1 OH per nm²"], "method": "Plane-wave PAW DFT, on periodic slabs. Learned potentials quenched any glass and proposed the poses and paths, and r²SCAN+rVV10 refined the lowest, so it gives the structures, bond lengths and charges. The other functionals' energies are single points on those structures, with hybrids only where the slab has a gap. A lower pose or path may exist, and only a few sorts of first reaction were searched. On a layer those were up to three sorts at what is left of the surface, and one attack on the inhibitor.", "known_errors": "Such calculations failed our test of whether they predict a measured selectivity. A kinetic rule, which we fixed beforehand, turned their energies into a call of growth on one surface, on the other, or with no selectivity. It was right for 22 of 50 published cases (44%), where always saying “no selectivity” is right for 25. Of the 25 selective cases it got 6 and had 3 backwards, and it called 9 of the other 25 selective. Where all the functionals agreed it was right for 19 of 38. On 24 further cases it got 11, as does that same guess. This tests the slabs, the energies and that rule together, and says nothing of any one energy's accuracy. The simpler comparisons of rates that are given here weren't tested themselves, and neither they nor the methods' agreement should be read as a forecast of whether or where a film grows. Each surface is one small, ideal patch, which is taken to stay as it is. A rate is that of the most reactive site that was found, however scarce, so a face with few such sites can seem as reactive as one with many. Steps, grain boundaries, dirt, later reactions, the precursor's decomposition in the gas and the growth of nuclei are left out, so a ratio of first steps' rates isn't a film's selectivity. This method's transition states missed our check against measurements: r²SCAN+rVV10 put 18 of 19, mostly of small molecules on silicon and metals, lower against the gas than experiments do, and was off by 0.38 eV on average (76% of their mean size, or 3.7 decades in a rate at 250 °C), and rev-vdW-DF2 by 0.30 eV (59%). A second check judged r²SCAN+rVV10's mean errors by pass marks that we fixed beforehand. Its measurements are mostly of small molecules, and its desorptions mostly of weakly bound ones, near 200 K. The 55 free-energy barriers to desorption from metals were 22% off, mostly too high, which passes, but is no better than guessing one value for all (rev-vdW-DF2 was 30% off, mostly too low, and misses). Without Au and Ag r²SCAN+rVV10's error is 32%, which would miss. The 31 on bare oxides and graphite were 18% off, which passes (rev-vdW-DF2 was 29% off, and misses). The 20 prefactors of desorption were 1.5 decades off, mostly too high, which only just passes, but is no better than guessing one value for all. The 16 free-energy barriers to a first reaction on metals were 26% off, mostly too low, which misses (rev-vdW-DF2 was 26% off, mostly too low, and misses). The 14 free-energy barriers to a layer's decomposition on metals were 51% off, mostly too high, which misses, and is no better than guessing one value for all (rev-vdW-DF2 was 50% off, and misses). The worst was four times too high, in a perfect layer that left its fragments no free site, and 3 more layers gave no value. The 10 chances that a precursor reacts at a collision were 4.2 decades off, too high in 8, which misses, and is no better than guessing one value for all (rev-vdW-DF2 was 4.0 decades off, too high in 8, and misses). About half of those references are our estimates from the dose that saturates a face, whereas the calculation is for its best site. The 12 chances that H₂ or CH₄ reacts at a collision with a metal were 1.6 decades off, too high in 12, which passes (rev-vdW-DF2 was 1.0 decades off, too high in 10, and passes). The 43 full layers' densities were 27% off, which misses. On metals the outcome was right for 42 of 43 molecules that react on heating, and 18 of 27 that leave whole, which misses. Another 5 of its slowest cases hadn't ended. No rate was checked for a precursor of Mo, Ru or Hf, on a native oxide, or for any precursor on a layer. The SiO₂ slab isn't in its lowest form. The values here count from the slab as it was prepared, unless they say otherwise.", "definitions": "Energies are electronic ones, in eV, with no zero-point term. A binding energy, a top and a reaction energy count from the surface and the molecule apart, and are negative where they lie lower. A reaction's top is its highest saddle, or what stands in for one, and its products may lie higher still. Its barrier is that top above the whole molecule's bound state, as it's given. No barrier was searched between that state and the gas or a path's start, so the desorption barrier is taken as the binding's size. A reaction's values are those of the site where its path was followed, and its product may lie lower at another. A table of the fastest reaction's rates takes each method's own fastest at each temperature. But on a layer each reaction's way in from the gas was followed too, and gives the top where it's the harder step. A layer's loss counts from the intact layer, with any co-reactant apart. It's that of one of the better-held molecules, so a weaker one may go sooner, and the last ones later. A method that has no value for it is given r²SCAN+rVV10's in the fates. Those and the uptakes are a freshly dosed layer's, before any co-reactant. A star marks what is bound to the surface, and ·H a molecule or ligand that has taken up a hydrogen.", "rates": {"about": "Rates are by transition-state theory, from each named method's energies on r²SCAN+rVV10's structures, with a value for each temperature. The spread is the range of the methods' logarithms. rev-vdW-DF2 and optB88-vdW are close kin, so their agreement shows little. Gases are ideal, with their translation, rigid rotation, symmetry number and spin. Calculated vibrations are r²SCAN+rVV10's harmonic ones, of the whole molecule and of the surface's light atoms that it engages. A small imaginary one counts as real, and any under 50 cm⁻¹ is raised to that. Vibrations from the clean face are r²SCAN+rVV10's harmonic ones for the same sort of state without the inhibitor, so they leave out any entropy that crowding takes. Estimated vibrations come from a rule of ours, which turns a gas's rigid motions into soft vibrations and is fitted to calculated ones, so their prefactors are only typical ones. On 919 calculated states, most of them outside that fit, it misses the free energy's thermal part by 12% on average (about 13-fold in a rate at 280 °C), and by far more with bulky ligands, so it's shifted to match a like calculated state where there is one. Every site is taken to cover 0.2 nm², to match the calculated one, to ignore its neighbours and to trap each molecule that strikes it while it's empty. Desorption follows from that by detailed balance. “At once” marks a constant over kT/h, about 10¹³ s⁻¹, where this theory fails and no spread is given. A reaction's rate is how fast an unreacted site is converted for good, if that were its only reaction. A product can fall back until its by-product leaves, or until a further step uses it up, which is assumed to take a second. Only the time that a site spends unreacted is counted, so a rate can exceed that step's. A reaction with no barrier, whose product lies below the bound molecule, is taken straight from the gas, with no wait as that molecule, so its rate is an upper limit. A layer's group that leaves as a molecule counts as lost only once it's in the gas. An H atom that splits off an arriving molecule on a metal is assumed not to return. The rate includes the wait for a molecule, so it can't exceed the collisions, and methods that all reach that limit may still differ on the barrier. Tunnelling, other conformers and a weakly bound molecule's free gliding are left out, so the spread isn't the whole error. These are single steps on an ideal face, and not rates of growth.", "celsius": [250, 400, 550], "pressures_Pa": {"precursor": 10, "inhibitor": 100, "co-reactant": 100}}, "surfaces": {"Mo(110)": {"is": "bare Mo(110)", "work_function_eV": {"r²SCAN+rVV10": 4.74}}, "SiO₂": {"is": "amorphous SiO₂ with 4.1 OH per nm²", "note": "This is one patch of 1.5 nm² of one glass, whose sites differ from each other and from other patches'. It has strained small rings, and hollows about 5 Å deep.", "slab's_band_edges_from_the_vacuum_eV": {"r²SCAN+rVV10": {"highest_filled": -8.15, "lowest_empty": -1.93}, "HSE06-D3(BJ)": {"highest_filled": -9.09, "lowest_empty": -1.75}}}}, "precursor_on_the_clean_surfaces": {"Mo(110)": {"cell": "1.12 nm², 64 atoms before the gas, 3×3 k-points and 510 eV", "doubts": ["Some of these results are doubtful; see the notes after them."], "whole_molecule": {"held_by": "4 bonds between its Mo and the face's Mo and 8 bonds between its Cl and the face's Mo", "shortest_distances_Å": {"its Mo to the face's Mo": 2.58, "its Cl to the face's Mo": 2.41}, "its_most_stretched_bond": "Mo–Cl, by 16%", "bader_charge_of_the_bound_molecule_e": -1.8, "binding_energy_eV": {"r²SCAN+rVV10": -6.78, "rev-vdW-DF2": -6.31, "optB88-vdW": -6.23, "spread": "0.55 eV (8%)"}, "vibrations": "calculated", "desorption": {"log10_prefactor_per_second_at_400_C": 17.4, "log10_rate_constant_per_second": {"r²SCAN+rVV10": [-46.6, -32.3, -23.3], "rev-vdW-DF2": [-42.0, -28.8, -20.4], "optB88-vdW": [-41.3, -28.2, -19.9], "spread": [5.3, 4.1, 3.4]}}}, "fastest_reaction_by_r²SCAN+rVV10_at_400_C": {"equation": "MoCl₅ → MoCl₄* + Cl*", "doubts": ["Some of these results are doubtful; see the notes after them."], "sort": "scission of its Mo–Cl bond", "bader_charge_of_the_gas's_atoms_at_its_end_e": -2.19, "reaction_energy_eV": {"r²SCAN+rVV10": -7.56, "rev-vdW-DF2": -6.98, "optB88-vdW": -6.85, "spread": "0.71 eV (9%)"}, "vibrations": "calculated", "notes_on_the_results": {"doubts": ["No barrier was found on the path to its product, so its rate is an upper limit."]}}, "notes_on_the_results": {"doubts": ["The search for poses also met a reacted state (MoCl₅ → MoCl₃* + Cl* + Cl*) at about -7.7 eV in r²SCAN+rVV10, below the bound molecule and every product on the surface that is given. No path to it is given, so the molecule may be held more firmly than these values and rates suggest."]}}, "SiO₂": {"cell": "1.45 nm², 101 atoms before the gas, 1×1 k-points and 540 eV", "whole_molecule": {"held_by": "1 bond between its Mo and the face's O and 1 hydrogen bond between its Cl and the face's H", "shortest_distances_Å": {"its Mo to the face's O": 2.28, "its Cl to the face's H": 2.11}, "bader_charge_of_the_bound_molecule_e": -0.04, "binding_energy_eV": {"r²SCAN+rVV10": -1.08, "rev-vdW-DF2": -0.9, "optB88-vdW": -1.18, "HSE06-D3(BJ)": -1.15, "spread": "0.28 eV (26%)"}, "vibrations": "calculated", "desorption": {"log10_prefactor_per_second_at_400_C": 17.6, "log10_rate_constant_per_second": {"r²SCAN+rVV10": [8.3, 10.4, 11.7], "rev-vdW-DF2": [10.0, 11.7, 12.8], "optB88-vdW": [7.4, 9.7, 11.1], "HSE06-D3(BJ)": [7.6, 9.9, 11.3], "spread": [2.6, 2.0, 1.7]}}}, "fastest_reaction_by_r²SCAN+rVV10_at_400_C": {"equation": "O–H* + MoCl₅ → O–MoCl₄* + HCl", "doubts": ["Some of these results are doubtful; see the notes after them."], "sort": "exchange of its Cl with the face's O–H", "lengths_at_its_top_Å": {"O–H, parting": 1.83, "H–Cl, forming": 1.31, "Mo–O, forming": 1.96}, "reaction_energy_with_the_by_product_in_the_gas_eV": {"r²SCAN+rVV10": -0.2, "rev-vdW-DF2": -0.15, "optB88-vdW": -0.4, "HSE06-D3(BJ)": -0.35, "spread": "0.25 eV (125%)"}, "the_same_with_the_product_settled_to_a_lower_form_which_the_rates_do_not_use_eV": {"r²SCAN+rVV10": -0.67, "rev-vdW-DF2": -0.5, "optB88-vdW": -0.65, "HSE06-D3(BJ)": -0.72, "spread": "0.22 eV (33%)"}, "desorption_barrier_of_the_by_product_eV": {"r²SCAN+rVV10": 0.34, "rev-vdW-DF2": 0.31, "optB88-vdW": 0.4, "HSE06-D3(BJ)": 0.37, "spread": "0.09 eV (26%)"}, "vibrations": "calculated", "log10_prefactor_per_second_at_400_C": 13.3, "notes_on_the_results": {"doubts": ["Another proposed path, which might be lower, came to nothing in DFT."]}}, "other_reactions": [{"equation": "MoCl₅ → MoCl₄* + Cl*", "no_result": "DFT followed it, but its top, its product or its rate was unsound, so its values are left out. As calculated it wasn't clearly faster than those that are given, though it might be."}]}}, "inhibitor_on_the_clean_surfaces": {"Mo(110)": {"cell": "1.12 nm², 64 atoms before the gas, 3×3 k-points and 510 eV", "whole_molecule": {"held_by": "2 bonds between its S and the face's Mo", "shortest_distances_Å": {"its S to the face's Mo": 2.43}, "bader_charge_of_the_bound_molecule_e": -0.21, "binding_energy_eV": {"r²SCAN+rVV10": -1.92, "rev-vdW-DF2": -1.73, "optB88-vdW": -1.69, "spread": "0.23 eV (12%)"}, "vibrations": "calculated", "desorption": {"log10_prefactor_per_second_at_400_C": 17.1, "log10_rate_constant_per_second": {"r²SCAN+rVV10": [-0.2, 3.6, 6.1], "rev-vdW-DF2": [1.5, 5.0, 7.2], "optB88-vdW": [1.9, 5.3, 7.5], "spread": [2.1, 1.7, 1.4]}}}, "fastest_reaction_by_r²SCAN+rVV10_at_400_C": {"equation": "EtSH → C₂H₅S* + H*", "doubts": ["Some of these results are doubtful; see the notes after them."], "sort": "a reaction in which its S–H bond parts", "bader_charge_of_the_gas's_atoms_at_its_end_e": -1.07, "vibrations": "calculated", "notes_on_the_results": {"doubts": ["No barrier was found on the path to its product, so its rate is an upper limit."]}}, "other_reactions": [{"equation": "EtSH → SEt* + H*, by S–H scission"}, {"equation": "EtSH → C₂H₅S* + H*, by C–H scission"}]}, "SiO₂": {"cell": "1.45 nm², 101 atoms before the gas, 1×1 k-points and 540 eV", "whole_molecule": {"held_by": "2 hydrogen bonds between its S and the face's H", "shortest_distances_Å": {"its S to the face's H": 2.38}, "bader_charge_of_the_bound_molecule_e": 0.08, "binding_energy_eV": {"r²SCAN+rVV10": -0.8, "rev-vdW-DF2": -0.8, "optB88-vdW": -0.97, "HSE06-D3(BJ)": -0.91, "ωB97M-V": -0.79, "spread": "0.18 eV (22%)"}, "vibrations": "calculated", "desorption": {"log10_prefactor_per_second_at_400_C": 15.8, "log10_rate_constant_per_second": {"r²SCAN+rVV10": [9.5, 10.9, 11.8], "rev-vdW-DF2": [9.5, 11.0, 11.8], "optB88-vdW": [7.9, 9.7, 10.8], "HSE06-D3(BJ)": [8.5, 10.1, 11.1], "ωB97M-V": [9.6, 11.0, 11.8], "spread": [1.7, 1.3, 1.0]}}}, "fastest_reaction_by_r²SCAN+rVV10_at_400_C": {"equation": "OH* + EtSH → SEt* + H₂O", "sort": "condensation of its S–H with the face's O–H group", "lengths_at_its_top_Å": {"S–H, parting": 2.23, "Si–O, parting": 1.98, "H–O, forming": 0.97, "Si–S, forming": 2.25}, "reaction_energy_with_the_by_product_in_the_gas_eV": {"r²SCAN+rVV10": 0.5, "rev-vdW-DF2": 0.47, "optB88-vdW": 0.36, "HSE06-D3(BJ)": 0.39, "ωB97M-V": 0.46, "spread": "0.14 eV (28%)"}, "desorption_barrier_of_the_by_product_eV": {"r²SCAN+rVV10": 0.2, "rev-vdW-DF2": 0.06, "optB88-vdW": 0.13, "HSE06-D3(BJ)": 0.06, "ωB97M-V": 0.17, "spread": "0.14 eV (70%)"}, "vibrations": "calculated", "log10_prefactor_per_second_at_400_C": 11.4}, "other_reactions": [{"equation": "EtSH → SEt* + H*, by S–H scission, opening one of the face's Si–O bonds", "notes_on_the_results": {"doubts": ["At 400 °C its product mostly falls back.", "A path with a saddle 0.22 eV lower was passed over, for its poorer product or its other stages."]}}]}}, "inhibitor_layers": {"Mo(110)": {"form": "a layer of C₂H₅S from EtSH, held by S–Mo bonds (EtSH → C₂H₅S* + ½ H₂)", "molecules_in_the_cell": 9, "molecules_per_nm2": 5.9, "height_Å": 5.4, "bonds_to_the_face": {"S–Mo": {"for_each_molecule": 3.0, "mean_Å": 2.49}}, "share_of_the_face_hidden_from_above": 0.97, "widest_opening_from_above_Å": 0.5, "widest_opening_with_one_missing_Å": 0.9, "energy_of_adding_the_first_eV": {"r²SCAN+rVV10": -2.87, "rev-vdW-DF2": -2.68, "optB88-vdW": -2.63, "spread": "0.24 eV (8%)"}, "loss_by_heat": {"equation": "C₂H₅S* → C₂H₅* + S*", "doubts": ["Some of these results are doubtful; see the notes after them."], "reaction_energy_eV": {"r²SCAN+rVV10": 0.01, "rev-vdW-DF2": -0.01, "optB88-vdW": -0.02, "spread": "0.03 eV"}, "vibrations": "calculated and estimated", "log10_rate_of_crossing_its_top_per_molecule_per_second": {"r²SCAN+rVV10": [8.2, 9.4, 10.1], "rev-vdW-DF2": [9.2, 10.1, 10.7], "optB88-vdW": [9.2, 10.2, 10.8], "spread": [1.0, 0.8, 0.7]}, "notes_on_the_results": {"doubts": ["By r²SCAN+rVV10 at 400 °C its product mostly falls back, so its rate of crossing is an upper limit on its decomposing by this path.", "In C₂H₅S* → C₂H₅* + S* nothing was followed to the gas. Its products lie where the path ended, which may be far above their lowest places. So the molecule may decompose nearly as fast as it crosses that top.", "The layer is crowded, in that its weakest molecule gains 0.7 eV less than a lone one in r²SCAN+rVV10. Any one molecule's loss can relieve that, so a fast loss may only thin the layer."]}}, "loss_by_H₂": {"equation": "C₂H₅S* + H₂ → EtSH + H*", "doubts": ["Where a top has no imaginary vibration, its softest one is taken as the reaction's.", "Some of these results are doubtful; see the notes after them."], "reaction_energy_with_the_by_product_in_the_gas_eV": {"r²SCAN+rVV10": 1.58, "rev-vdW-DF2": 1.5, "optB88-vdW": 1.61, "spread": "0.11 eV (7%)"}, "vibrations": "calculated", "log10_rate_per_molecule_per_second": {"r²SCAN+rVV10": [-6.6, -3.6, -2.3], "rev-vdW-DF2": [-5.9, -3.5, -2.4], "optB88-vdW": [-7.0, -4.2, -2.9], "spread": [1.1, 0.7, 0.6]}, "notes_on_the_results": {"doubts": ["Its top has no imaginary vibration among the atoms that were moved, so it's very flat, or needs more of the face to move.", "This is of H₂'s binding. No bound state of the whole molecule was found.", "The layer is crowded, in that its weakest molecule gains 0.7 eV less than a lone one in r²SCAN+rVV10. Any one molecule's loss can relieve that, so a fast loss may only thin the layer."]}}}, "SiO₂": {"no_layer": "No layer was built, since by r²SCAN+rVV10 the whole molecule leaves within a second even at 100 °C, and no reaction that was found would leave a lasting product within an hour at 1 kPa and up to 400 °C."}}, "precursor_on_a_full_layer": {"Mo(110)": {"note": "These take the layer as given, though r²SCAN+rVV10 doesn't show it to stay at 250 or 400 or 550 °C.", "cell": "1.54 nm², with 160 atoms in the slab and its layer, 2×2 k-points and a cutoff of 510 eV", "doubts": ["Some of these results are doubtful; see the notes after them."], "whole_molecule": {"held_by": "the charge that it has traded with the surface, with no bond or hydrogen bond, going by distances", "shortest_distances_Å": {"its Mo to an inhibitor's H": 2.83}, "height_of_its_Mo_above_the_undisturbed_layer's_highest_heavy_atom_Å": 2.5, "bader_charge_of_the_bound_molecule_e": -0.91, "binding_energy_eV": {"r²SCAN+rVV10": -2.6, "rev-vdW-DF2": -2.09, "optB88-vdW": -2.36, "spread": "0.51 eV (20%)"}, "vibrations": "estimated", "desorption": {"log10_prefactor_per_second_at_400_C": 16.8, "log10_rate_constant_per_second": {"r²SCAN+rVV10": [-6.8, -1.5, 1.8], "rev-vdW-DF2": [-1.9, 2.3, 4.9], "optB88-vdW": [-4.5, 0.3, 3.3], "spread": [4.9, 3.8, 3.1]}}}, "note_on_the_rates": "They take the molecule to wait as the bound ion, whose coverage isn't known. An empty site's rate, which is an upper limit, has a log10 of 4.1 at 400 °C in r²SCAN+rVV10.", "notes_on_the_results": {"doubts": ["The bound precursor is partly or wholly an ion, with no bond to the face or the layer. Such ions repel, so this binding holds only for about one to a cell, and doesn't show that they would fill the sites. No hybrid checked that transfer of charge, which semilocal functionals tend to overstate."]}}}, "precursor_on_a_layer_with_one_molecule_missing": {"Mo(110)": {"note": "These take the layer as given, though r²SCAN+rVV10 doesn't show it to stay at 250 or 400 or 550 °C.", "cell": "1.54 nm², with 152 atoms in the slab and its layer, 2×2 k-points and a cutoff of 510 eV", "doubts": ["Some of these results are doubtful; see the notes after them."], "not_searched": ["No further reaction was searched, since in the learned potential the precursor reacts freely with the face itself."], "whole_molecule": {"held_by": "bonding of its Cl to the face's Mo, bonding of its Mo to an inhibitor's S and bonding of its Mo to the face's Mo", "shortest_distances_Å": {"its Cl to the face's Mo": 2.41, "its Mo to an inhibitor's S": 2.47}, "height_of_its_Mo_above_the_undisturbed_layer's_highest_heavy_atom_Å": -1.9, "bader_charge_of_the_bound_molecule_e": -1.71, "binding_energy_eV": {"r²SCAN+rVV10": -3.95, "rev-vdW-DF2": -3.38, "optB88-vdW": -3.45, "spread": "0.57 eV (14%)"}, "vibrations": "estimated", "desorption": {"log10_prefactor_per_second_at_400_C": 18.1, "log10_rate_constant_per_second": {"r²SCAN+rVV10": [-18.7, -10.5, -5.3], "rev-vdW-DF2": [-13.2, -6.2, -1.8], "optB88-vdW": [-13.8, -6.7, -2.2], "spread": [5.5, 4.3, 3.5]}}}, "fastest_reaction_by_r²SCAN+rVV10_at_400_C": {"equation": "MoCl₅ → MoCl₄* + Cl*", "doubts": ["Some of these results are doubtful; see the notes after them."], "sort": "scission of its Mo–Cl bond", "lengths_at_its_top_Å": {"Mo–Cl, parting": 2.68}, "reaction_energy_eV": {"r²SCAN+rVV10": -4.09, "rev-vdW-DF2": -3.47, "optB88-vdW": -3.45, "spread": "0.64 eV (16%)"}, "vibrations": "from the clean face and estimated", "log10_prefactor_per_second_at_400_C": 13.2, "notes_on_the_results": {"doubts": ["By r²SCAN+rVV10 at 400 °C its product mostly falls back, so its rate rests on the assumed further step, and would be higher if that is quicker, as when its parts move apart on the metal or one of them desorbs.", "Its saddle wasn't followed down to the reactants and the products.", "The search moved inhibitors by up to 1.8 Å across the face, and the energies include that. No barrier to those moves was calculated, so the layer may block more than this shows."]}}, "notes_on_the_results": {"doubts": ["The search moved inhibitors by up to 1.9 Å across the face, and the energies include that. No barrier to those moves was calculated, so the layer may block more than this shows."]}}}, "comparison": {"about": "These are calculated steps on ideal slabs, and no forecast of whether or where a film grows, even where the methods agree. A rule that we built on such steps called 22 of 50 published cases of selective deposition rightly (44%), where always saying “no selectivity” gets 25. What follows comes from the same states as the rates above. The precursor's uptake is how often an empty site gains it for at least a second. Where the bound molecule stays that long, every collision is assumed to count, less any that a calculated saddle before that state turns back. Otherwise it's the collisions times the chance of its likeliest reaction that leaves its central atom there. It has a range where a product can fall back or carry that atom off, or where the whole molecule, if it ignored its neighbours, would fill most sites but leaves within a second, as the further step that uses that state up takes a second or no time. Where r²SCAN+rVV10 has a by-product leave within that second, its calculated exit is the further step, and gives no range. By our own criterion the inhibitor stays where a lone molecule takes the layer's form within 100 s at 100 Pa, and then can't return to the gas within a second. A form that loses an H to a metal, or an acidic one to a bare metallic nitride's N or a metal's adsorbed O (whose hop to the metal is assumed), stays instead unless it's over 0.2 eV uphill in free energy, with that H adsorbed or gone as H₂ at 0.1 Pa, and always where we lack the H's energy. The layer is then taken to be complete, unless heat removes one of its molecules, or takes one over the top of a scission on a metal (other than a β hydrogen's), within a second, which may only thin it, and the precursor then has no rate. Nor has it where a form that wouldn't last crosses such a top, or loses one of two fragments other than H, sooner than it returns to the gas. Otherwise, where no form stays the surface is taken to be clean, though a few molecules may still break there, and where only another form does, whose layer wasn't calculated, the precursor has no rate. A layer is full by our own cut-off on what a further molecule gains, and a missing molecule's site is as it was before the inhibitor came. Further bonds, cross-links and reactions of a molecule's leftover ligands are left out, and only a few sorts of loss were searched. A form that has given off a by-product is assumed not to return, though on a hydroxylated oxide it might, by taking a neighbouring OH's proton.", "the_inhibitor's_fate": {"Mo(110)": {"r²SCAN+rVV10": ["thins or decomposes", "thins or decomposes", "thins or decomposes"], "rev-vdW-DF2": ["thins or decomposes", "thins or decomposes", "thins or decomposes"], "optB88-vdW": ["thins or decomposes", "thins or decomposes", "thins or decomposes"]}, "SiO₂": {"r²SCAN+rVV10": ["reacts too slowly to stay", "reacts too slowly to stay", "reacts too slowly to stay"], "rev-vdW-DF2": ["reacts too slowly to stay", "reacts too slowly to stay", "reacts too slowly to stay"], "optB88-vdW": ["reacts too slowly to stay", "reacts too slowly to stay", "reacts too slowly to stay"], "HSE06-D3(BJ)": ["reacts too slowly to stay", "reacts too slowly to stay", "reacts too slowly to stay"], "ωB97M-V": ["reacts too slowly to stay", "reacts too slowly to stay", "reacts too slowly to stay"]}}, "log10_of_the_precursor's_uptake_on_Mo(110)_over_that_on_SiO₂": {"without the inhibitor": {"r²SCAN+rVV10": [1.0, 1.8, 2.2], "rev-vdW-DF2": [2.0, 2.5, 2.8], "optB88-vdW": [0.0, 0.4, 1.0], "spread": [2.0, 2.1, 1.8]}}, "at_400_C": {"the inhibitor": "By r²SCAN+rVV10, on Mo(110) the inhibitor thins or decomposes, and on SiO₂ it reacts too slowly to stay. On Mo(110) heat breaks up a better-held molecule of the layer in very roughly 10^-9 s (C₂H₅S* → C₂H₅* + S*, +0.0 eV), though its fragments may rejoin. What that leaves can differ from the calculated gap.", "without the inhibitor": "By r²SCAN+rVV10, on Mo(110) the precursor binds by 6.8 eV and stays, and is assumed to be taken up at every collision, which is an upper limit, as any barrier on its way in is left out. On SiO₂ the precursor is taken up by reacting (O–H* + MoCl₅ → O–MoCl₄* + HCl), at about 10^2 s⁻¹. On SiO₂ that reaction may have an easier way than the one that is given, so the rate may be too low. Its calculated uptake is at least tenfold faster on Mo(110) by r²SCAN+rVV10 and rev-vdW-DF2, but within tenfold on the two by optB88-vdW. It's over 1 s⁻¹ on both by all 3 methods."}}, "run_times": {"about": "Measured hours of all the calculations that this pair draws on, most of which other records share. A card is a GPU.", "programs": ["dft", "dft", "PET-MAD-S 1.6.0", "simple-dftd3 1.7"], "r²SCAN+rVV10": {"core_hours": 1260.94, "card_hours": 0.12}, "rev-vdW-DF2": {"core_hours": 139.91}, "optB88-vdW": {"core_hours": 136.62}, "HSE06-D3(BJ)": {"core_hours": 1.45, "card_hours": 0.1}, "ωB97M-V": {"core_hours": 0.19, "card_hours": 0.08}, "searches, and other runs": {"core_hours": 378.28, "card_hours": 0.2}}}